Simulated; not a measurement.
{"formula": "Cs2GeSe2S", "space_group": "C2/m", "property": "band gap", "method": {"name": "HSE06, without phonons or spin–orbit coupling, but for the values that name the coupling", "program": "dft", "known_error": "In our tests on 150 semiconductors to which it gave 1 to 4 eV, HSE06 missed the measured gap by 0.3 eV on average, and was up to about 1 eV too narrow in ionic ones."}, "notes": ["Coordinates of k are in the reciprocal axes of the conventional cell."], "values": {"band_gap_eV": 3.08, "gap_type": "indirect", "valence_top_at": "Γ", "conduction_bottom_at": "zone-boundary point k = (1, 0, −0.5)", "least_direct_gap_eV": 3.15, "least_direct_gap_at": "zone-boundary point k = (1, 0, −0.5)", "band_gap_with_spin_orbit_eV": 3.07}, "structure": {"cell": {"a": 14.146, "b": 7.319, "c": 10.244, "beta": 125.42}, "sites": [["Cs", "4i", 0.0806, 0, 0.3503], ["Cs", "4i", 0.291, 0, 0.1779], ["Ge", "4i", 0.388, 0, 0.8215], ["Se", "4i", 0.2066, 0, 0.7696], ["Se", "4i", 0.3964, 0, 0.6044], ["S", "4g", 0, 0.2703, 0]], "relaxed_in": "r²SCAN+rVV10", "starting_structure": "a calculated one from the Open Quantum Materials Database"}, "ground_state": {"method": "r²SCAN+rVV10", "program": "dft", "energy_above_hull_meV_per_atom": 1, "band_gap_eV": 2.4, "magnetic_order": "none"}, "notes_on_the_results": {"notes": ["The gap with spin–orbit coupling is HSE06's, less the 0.01 eV that the coupling takes from the gap in r²SCAN on this structure."]}, "run_times": {"this_property": ["HSE06 single point with band energies (12 atoms, 30 k-points, bands at 4 k-points): 21 s on 16 vCPUs (AMD EPYC).", "r²SCAN single point, 2 runs (12 atoms): 15 s (30 k-points) and 64 s (100 k-points) on 4 vCPUs (Intel Xeon).", "r²SCAN single point with band energies (12 atoms, 30 k-points, bands at 66 k-points): 7 s on 16 vCPUs (AMD EPYC).", "r²SCAN single point with band energies (12 atoms, 30 k-points, bands at 22 k-points): 30 s on 4 vCPUs (Intel Xeon).", "r²SCAN+SOC single point with band energies (12 atoms, 30 k-points, with a search for the band edges over many further k-points): 43 s on 16 vCPUs (Intel Xeon).", "Together these used 26 vCPU-minutes.", "Of these, the runs added for a study of the band edges with spin–orbit coupling (methods run: r²SCAN, r²SCAN+SOC) used 21 vCPU-minutes.", "A calculation may also rest on runs that weren't added for it."]}}